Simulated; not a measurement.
{"property": "adsorption energy beyond DFT", "adsorbate": "HfCl4", "adsorbate_name": "hafnium tetrachloride", "adsorbate_formula": "Cl4Hf", "surface": "a free sheet of graphene", "series": ["Adsorption of compounds of Hf on a free sheet of graphene, changing the ligands", "Adsorption of the compounds MCl4 on a free sheet of graphene, changing the central atom M", "Adsorption of HfCl4 on layered materials, changing the material"], "definition": "The energy of the slab with one adsorbate, less those of the relaxed clean slab and the free adsorbate, so that a negative one means binding. It has no zero-point, thermal or spin–orbit term.", "slab": "The sheet has the bulk crystal's lattice, and one atom is held so that it can't drift. Its cell has 50 C, and one adsorbate on one side, which is 0.77 per nm².", "structures": "A value beyond DFT is from single points on r²SCAN+rVV10's lattice and structures, and not at its own minimum. The structure with the adsorbate is the lowest found in which it stays whole, from poses that learned potentials proposed. No atom of it is within bonding distance of the surface, and it has no ordinary hydrogen bond.", "methods": {"RPA": "Exact exchange and the RPA's correlation on PBEsol's orbitals, with PAW, cutoffs of 570 eV for the orbitals and 200 eV for the response, and the DFT code's own corrections for that cutoff and for the mesh. It takes the whole slab, without spin, in a cell 20 Å high, with a shifted 2×2 mesh, and the free adsorbate in a box. The slab has Fermi–Dirac smearing of 0.1 eV.", "the functionals": "Plane-wave PAW DFT, with a dipole correction and Gaussian smearing of 0.2 eV, extrapolated to none. r²SCAN+rVV10 relaxed the slabs at a cutoff of 570 eV with a shifted 3×3 mesh. rev-vdW-DF2 and RPBE-D3 are self-consistent single points on those structures, at 510 eV. D3 is the dftd3 library's, with zero damping for RPBE. The free adsorbate is in a box, at Γ with 0.01 eV of smearing. The DFT code's cutoffs are the middle of a smooth edge, and its single points have its search for lower electronic states. The slab's runs have no spin."}, "known_errors": {"beyond DFT": "This sort of face and adsorbate is unchecked against measurements. Against 7 measured energies of small molecules on graphite, RPA erred by 0.07 eV (24%) on average, nearly all by binding too weakly, which met our marks; r²SCAN+rVV10 erred by 0.01 eV (4%) in the same cases. In tests of convergence alone, a finer mesh or a higher response cutoff moved the RPA by 0.01 eV (1%) on average.", "the functionals": "Against 9 measured energies of hydrocarbons, N₂ and CO on graphite or graphene, r²SCAN+rVV10 passed our check. It missed them by 0.01 eV on average (3% of their mean), and changes between like cases by 0.02 eV (7%). The other methods' errors in the energies were 6% in rev-vdW-DF2 and 6% in RPBE-D3. None of those adsorbates had Cl or Hf, so this case counts as unchecked. In 76 adsorptions of molecules on silicon and, less often, its oxide and nitride, mostly weak ones, the mean differences from our values corrected to CCSD(T) were 8% (0.05 eV) for r²SCAN+rVV10, 10% for rev-vdW-DF2, 12% for ωB97M-V, 15% for RPBE-D3 and 17% for HSE06-D3. In 70 random cases, two searches that were at least as thorough as this one differed by over 0.05 eV in five (by up to 1.2 eV, or about 50%), and in a sixth only one of them found a minimum with the molecule whole. So a lower structure is missed in a few per cent or more. In 25 cases, 1.3 to 2 times the area moved the energy by 0.02 eV on average (1%), and 0.19 at most. In 27 cases on nine crystalline faces, a slab half as thick again moved it by 0.01 eV on average (1%) and 0.08 at most, but on rutile TiO₂(110) the thickness moved it by up to 0.3 eV (12%)."}, "adsorption_energy_eV": {"RPA": -0.42, "r²SCAN+rVV10": -0.43, "rev-vdW-DF2": -0.4, "RPBE-D3": -0.42}, "agreement": "All the methods agree on the sign.", "structure": {"about": "In Å, from the slab's nearest atom, with z along the outward normal.", "cell_ang": [[12.274, 0.0, 0.0], [-6.137, 10.629, 0.0], [0.0, 0.0, 21.0]], "adsorbate": ["Hf 2.39 -1.44 4.11", "Cl 2.38 -1.43 6.40", "Cl 4.29 -0.34 3.39", "Cl 2.40 -3.62 3.39", "Cl 0.50 -0.35 3.37"], "nearest_atoms_of_the_slab": ["C 0.00 0.00 0.00", "C 2.46 -4.25 0.01", "C 4.91 0.00 0.02", "C 0.00 -1.42 0.01", "C 1.23 -3.54 0.01", "C 3.68 0.71 0.02", "C 4.91 -1.42 0.02", "C 1.23 0.71 0.01", "C 3.68 -3.54 0.02", "C 2.46 0.00 0.02", "C 3.68 -2.13 0.02", "C 1.23 -2.13 0.02"]}, "run_times": ["the RPA on PBEsol's orbitals, in the DFT code, 2 runs (50 to 55 atoms): 147 to 166 s each on one H200.", "the RPA on PBEsol's orbitals, for the free adsorbate, in the DFT code (5 atoms): 23 s on one H100."]}